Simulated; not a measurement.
{"formula": "Zr2RuPdBi2", "space_group": "I-42d", "property": "electric field gradients and quadrupole couplings", "method": {"name": "r²SCAN", "program": "dft", "known_error": "In our tests on 74 crystals, 83 quadrupole couplings of various elements lay typically 10% from the measured ones, and within 25% four times in five, though small ones can be far off."}, "notes": ["The gradients are for atoms at rest. Vzz is the tensor's principal value of largest size. A coupling is the size of eQVzz/h, for the isotope's tabulated quadrupole moment Q (Stone, IAEA, INDC(NDS)-0833, 2021, and for Bi arXiv:2503.19488). The gradients are calculated with harder PAW data than usual, which can change the gradients at elements other than Bi by about a tenth.", "Spin–orbit coupling is left out, which can move the gradients at and beside Bi. In our tests it moved some heavy elements' by next to nothing, and Bi's in Bi₂Se₃ by over half."], "caution": "Some of these results are doubtful; see the notes after them.", "values": {"sites": {"Zr": {"Vzz_1e21_V_per_m2": -3.56, "asymmetry": 0.87, "isotope": "91Zr", "quadrupole_coupling_size_MHz": 15.1, "highest_NQR_line_MHz": 4.09}, "Ru": {"Vzz_1e21_V_per_m2": 0.56, "asymmetry": 0.0, "isotope": "101Ru", "quadrupole_coupling_size_MHz": 6.21, "highest_NQR_line_MHz": 1.86}, "Pd": {"Vzz_1e21_V_per_m2": null}, "Bi": {"Vzz_1e21_V_per_m2": -10.8, "asymmetry": 0.8, "Vzz_axis": "at 35° to its shortest bond (to Ru)", "isotope": "209Bi", "quadrupole_coupling_size_MHz": 111, "highest_NQR_line_MHz": 17.5}}}, "structure": {"cell": {"a": 6.45, "c": 12.856}, "sites": [["Zr", "8d", 0.2405, 0.25, 0.125], ["Ru", "4a", 0, 0, 0], ["Pd", "4b", 0, 0, 0.5], ["Bi", "8d", 0.7521, 0.25, 0.125]], "relaxed_in": "r²SCAN", "starting_structure": "a calculated one from the Open Quantum Materials Database"}, "ground_state": {"method": "r²SCAN", "program": "dft", "energy_above_hull_meV_per_atom": 0, "magnetic_order": "none"}, "notes_on_the_results": {"notes": ["In 10²¹ V/m², Vzz comes out as −0.36 (asymmetry 0.00) at Pd. That isn't given as a value, since it's what is left of large parts that cancel, on which our codes have disagreed.", "By Löwdin's projections, Bi's p orbital along the axis of Vzz holds 1.22 electrons, and the two across it 1.22 each on average. These counts move charge from anions to cations, so they compare only between sites with like neighbours, and to about 0.03 electron. In our tests an imbalance of under 0.2 electron followed the gradient poorly.", "Where the asymmetry is near 1, Vzz's sign and axis say little.", "The remaining notes are on the crystal's structure and ground state.", "Spin–orbit coupling narrows the gap in r²SCAN little, if at all. In our tests on such compounds of Pb, Bi or Po, that gap was typically 20 to 30% narrower than HSE06's, which may itself be too wide."]}, "run_times": {"this_property": ["r²SCAN single point with electric field gradients (12 atoms, 147 k-points, 800 eV cutoff): 63 s on 4 vCPUs (AMD EPYC).", "r²SCAN single point (12 atoms, 147 k-points): 22 s on 4 vCPUs (AMD EPYC).", "Together these used 5.7 vCPU-minutes."]}}